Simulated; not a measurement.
{"material": "amorphous SiO₂/largely crystalline HfO₂ with an oxide layer of 50% P and 50% U", "family": "dipole layers between amorphous silica and largely crystalline hafnia", "design": {"dopant": "U", "codopant": "P", "share": 50}, "added_cations_1e14_per_cm2": {"P": 3.63, "U": 3.63}, "method": "Learned potentials made this structure. NEP89 quenched the two films, and PET-MAD relaxed them, and then, with every mass set to 25 u, melted the middle of the stack at 5000 K, held it at 3200 K for 4.5 ps, cooled it to 1400 K in 9 ps and then to 100 K, and relaxed it. r²SCAN at 500 eV (PAW, Γ point, dipole correction) then relaxed it for up to 12 steps, towards 0.12 eV/Å. Atoms tagged 0 stayed where the potentials put them, and those tagged 2 moved as one body. The undoped stacks' and crystalline oxides' values were calculated beforehand in the DFT code, with the same PAW files. A threshold shift is the vacuum step of a blank, which is the same stack with a layer of HfO₂, less this stack's. In trials with P alone, no chain of bonds joined the silica to the hafnia in 3 of 16 cells. The shift of such a cell is that of two separate faces with the oxide between them, and not of a bonded gate stack.", "check_against_measurements": "This method missed its check: for six elements, differences between mean shifts were 0.32 V off, where 0.25 was allowed and predicting no change gives 0.44. That supports a large change's direction, and not its size. The other quantities are unchecked. No measured shift was compared for P. No measured shift was compared for U.", "limits": "There is no silicon channel, gate metal or fixed charge, and the layer was put at the interface by hand. The potentials have no explicit long-range electrostatics. PET-MAD's energies favour large dipoles more than r²SCAN's do, so it probably exaggerates differences between layers. The slab's free faces can set its gap. The melt's height is fixed by an assumed volume for each oxide, which the added thickness mostly repeats.", "note": "This is one small glass. Its step scatters from glass to glass by 0.6 to 1.2 V, depending on the layer, so only the mean of many is a prediction. A state's shares are as the DFT code divides it among the atoms, and another division would give other shares.", "zero_of_the_shifts": "The blank only adds HfO₂ to HfO₂, which should shift nothing, yet its vacuum step lies 0.26 ± 0.05 V from that of the stack with no layer, for an unknown cause. So the zero of these shifts is unsure by about that much, and those from the blank were mostly more negative than the measured ones.", "threshold_shift_of_all_cells_V": {"mean": -0.467, "standard_error": 0.073, "cells": 119, "mean_from_the_stack_with_no_layer": -0.19}, "r2SCAN": {"vacuum_step_hafnia_less_silica_eV": -0.927, "slab_gap_eV": 0.743, "highest_filled_state_shares": {"Si": 0.0, "O": 0.96, "Hf": 0.04, "P": 0.0, "U": 0.0}, "lowest_empty_state_shares": {"Si": 0.0, "O": 0.08, "Hf": 0.0, "P": 0.0, "U": 0.92}, "threshold_shift_V": -0.99, "largest_force_left_eV_per_angstrom": 0.109, "dopants": {"P": {"effective_coordination_number": 3.97, "oxygen_bond_angstrom": 1.531, "share_of_its_oxygens_on_Si": 0.06, "share_of_its_oxygens_on_Hf": 0.75}, "U": {"effective_coordination_number": 4.8, "oxygen_bond_angstrom": 2.016, "share_of_its_oxygens_on_Si": 0.1, "share_of_its_oxygens_on_Hf": 0.55}}, "Si_O_Si_bridges": 45, "oxygens_on_one_Si": 6, "O_O_bonds": 0}, "structure_from_the_learned_potentials": {"cell_angstrom": [10.5, 10.5, 30.0], "elements": "Si Si O O Si O Si O O O O O Si O O O Si O O O O Si O O Si O O O O O Si O O O O O O Si O O Si O O O Si O O O O O O Si O Si O O O Si O Si Si O Si Si Si Si Si O Si O Si O O O O Hf O Hf O O Hf O O Hf Hf Hf O Hf Hf O Hf O O O O O O O O Hf Hf O O O Hf Hf O Hf O O O O O Hf O O Hf Hf O O O Hf O O O O O Hf O O O Hf Hf O O O O Hf Hf Hf O O O O P O O O O O O O U P O O U O O O P O O O O O U P U O O O O O", "tags": "111011001010100101001111001110011000111011100111001000000111101000000110222122221111121121111222212122212212221121122211112111211122212211212121111111111111111111111111111111", "positions_angstrom": [[9.767, 7.525, 12.545], [10.115, 4.622, 11.163], [9.728, 7.711, 9.699], [8.092, 8.083, 7.571], [0.245, 2.973, 8.898], [8.219, 7.968, 12.563], [3.524, 4.917, 7.596], [3.116, 3.634, 6.652], [1.456, 9.459, 9.659], [4.098, 6.416, 5.104], [4.13, 3.15, 11.176], [0.769, 2.7, 5.675], [0.011, 9.025, 10.285], [2.774, 8.664, 6.074], [2.64, 6.227, 7.237], [7.79, 1.603, 9.377], [5.498, 5.743, 5.737], [0.4, 4.406, 9.717], [1.29, 6.825, 5.149], [4.812, 10.078, 5.668], [3.803, 8.428, 10.298], [4.484, 4.524, 10.383], [0.295, 3.667, 12.272], [3.494, 0.536, 10.578], [6.309, 0.128, 5.863], [5.06, 5.32, 7.243], [6.991, 5.797, 13.425], [4.228, 5.893, 11.197], [3.454, 4.556, 9.14], [6.863, 2.955, 7.306], [2.055, 2.389, 6.631], [5.246, 1.843, 9.219], [2.975, 7.62, 12.721], [10.346, 6.828, 7.49], [1.585, 2.335, 8.19], [8.13, 5.674, 8.584], [8.257, 0.732, 20.341], [7.036, 1.548, 12.844], [5.772, 1.229, 11.839], [6.619, 6.899, 5.68], [8.916, 1.155, 10.42], [9.38, 10.147, 10.123], [7.12, 6.523, 10.816], [3.594, 10.123, 8.104], [2.75, 7.057, 5.843], [8.549, 4.295, 10.808], [6.04, 4.408, 9.876], [5.544, 7.851, 12.324], [6.418, 1.572, 5.103], [9.166, 7.465, 5.249], [8.382, 1.338, 11.924], [3.431, 10.082, 6.497], [10.021, 4.987, 5.738], [7.791, 7.989, 5.963], [2.642, 0.963, 6.133], [6.151, 4.342, 5.129], [6.517, 0.387, 7.448], [4.132, 7.478, 11.593], [0.2, 8.656, 11.863], [3.082, 9.758, 9.643], [4.666, 1.662, 10.736], [9.66, 3.036, 7.658], [7.447, 5.184, 10.004], [9.029, 7.041, 8.41], [10.364, 6.546, 5.879], [6.956, 3.012, 5.673], [6.589, 1.735, 8.333], [8.534, 3.008, 5.276], [9.867, 3.431, 6.084], [10.249, 2.0, 10.074], [6.927, 6.993, 12.362], [7.341, 9.453, 5.41], [5.904, 7.428, 24.89], [8.296, 9.176, 22.883], [3.096, 0.427, 24.838], [5.539, 2.614, 17.952], [5.575, 2.177, 23.08], [9.713, 0.423, 23.369], [5.904, 0.428, 24.891], [3.047, 9.178, 22.881], [0.136, 7.939, 19.735], [7.755, 9.015, 19.17], [3.608, 2.322, 18.415], [7.402, 4.426, 14.834], [7.755, 0.349, 15.944], [7.048, 9.176, 24.468], [3.265, 6.325, 19.415], [7.537, 2.622, 20.806], [4.462, 7.427, 23.364], [4.146, 0.348, 21.271], [3.615, 8.983, 20.645], [1.169, 8.598, 15.634], [6.803, 6.478, 19.664], [5.575, 5.676, 23.078], [3.046, 2.178, 22.882], [0.654, 0.424, 24.894], [3.046, 5.68, 22.882], [1.706, 2.065, 20.084], [8.344, 3.928, 24.843], [8.366, 5.692, 20.735], [1.8, 5.674, 24.469], [5.904, 3.928, 24.892], [0.325, 9.176, 23.081], [1.089, 0.716, 17.316], [7.049, 5.676, 24.469], [1.799, 2.175, 24.469], [1.782, 2.874, 15.934], [7.049, 2.176, 24.469], [0.654, 3.925, 24.897], [3.095, 3.927, 24.837], [5.461, 7.401, 17.694], [4.666, 7.406, 21.246], [8.296, 2.178, 22.884], [1.539, 2.58, 18.221], [10.08, 9.814, 19.512], [3.096, 7.427, 24.84], [9.712, 7.425, 23.369], [4.463, 3.928, 23.365], [3.512, 0.172, 16.282], [4.178, 9.475, 18.829], [1.576, 5.526, 14.325], [5.022, 5.569, 20.33], [0.324, 5.675, 23.082], [5.819, 3.767, 16.174], [8.244, 2.408, 16.212], [9.199, 3.882, 21.031], [0.324, 2.175, 23.084], [4.943, 9.493, 17.057], [4.126, 3.977, 21.224], [1.764, 8.493, 20.558], [0.656, 7.425, 24.894], [1.801, 9.174, 24.468], [9.712, 3.924, 23.37], [9.637, 7.227, 21.285], [8.345, 7.427, 24.843], [8.345, 0.426, 24.841], [6.979, 9.041, 16.503], [5.038, 5.592, 16.643], [4.464, 0.428, 23.366], [3.62, 2.151, 20.587], [5.574, 9.178, 23.078], [2.287, 0.486, 13.829], [8.296, 5.679, 22.884], [5.713, 2.137, 19.944], [10.138, 8.413, 15.423], [4.292, 5.729, 14.749], [10.127, 7.498, 14.158], [5.995, 0.836, 17.023], [9.402, 4.506, 14.519], [8.46, 4.679, 16.959], [6.882, 6.22, 16.063], [6.694, 4.427, 21.018], [7.554, 7.294, 17.752], [2.276, 5.986, 18.317], [3.989, 8.289, 15.528], [5.118, 4.655, 18.477], [0.609, 3.563, 14.341], [1.189, 7.039, 18.245], [10.126, 6.099, 11.869], [7.09, 0.528, 14.107], [8.645, 10.282, 19.205], [10.038, 2.957, 17.968], [7.641, 2.988, 18.614], [2.984, 6.034, 16.924], [9.449, 7.696, 16.562], [7.01, 3.026, 13.49], [2.778, 7.025, 14.74], [8.657, 3.271, 17.451], [1.699, 0.521, 15.525], [1.711, 4.593, 18.498], [9.544, 9.805, 15.23], [8.663, 0.424, 17.842], [9.152, 6.524, 18.93], [0.008, 1.75, 14.464]]}, "structure_after_r2SCAN": {"cell_angstrom": [10.5, 10.5, 30.0], "elements": "Si Si O O Si O Si O O O O O Si O O O Si O O O O Si O O Si O O O O O Si O O O O O O Si O O Si O O O Si O O O O O O Si O Si O O O Si O Si Si O Si Si Si Si Si O Si O Si O O O O Hf O Hf O O Hf O O Hf Hf Hf O Hf Hf O Hf O O O O O O O O Hf Hf O O O Hf Hf O Hf O O O O O Hf O O Hf Hf O O O Hf O O O O O Hf O O O Hf Hf O O O O Hf Hf Hf O O O O P O O O O O O O U P O O U O O O P O O O O O U P U O O O O O", "tags": "111011001010100101001111001110011000111011100111001000000111101000000110222122221111121121111222212122212212221121122211112111211122212211212121111111111111111111111111111111", "positions_angstrom": [[9.759, 7.517, 12.479], [10.127, 4.636, 11.093], [9.725, 7.706, 9.702], [8.092, 8.083, 7.571], [0.249, 2.98, 8.877], [8.215, 7.967, 12.508], [3.524, 4.917, 7.596], [3.116, 3.634, 6.652], [1.472, 9.423, 9.638], [4.098, 6.416, 5.104], [4.126, 3.129, 11.172], [0.769, 2.7, 5.675], [0.02, 9.022, 10.256], [2.774, 8.664, 6.074], [2.64, 6.227, 7.237], [7.787, 1.612, 9.374], [5.498, 5.743, 5.737], [0.392, 4.438, 9.645], [1.29, 6.825, 5.149], [4.812, 10.078, 5.668], [3.837, 8.416, 10.244], [4.489, 4.499, 10.371], [0.389, 3.666, 12.146], [3.471, 0.525, 10.558], [6.309, 0.128, 5.863], [5.06, 5.32, 7.243], [7.004, 5.766, 13.318], [4.243, 5.873, 11.183], [3.451, 4.547, 9.138], [6.863, 2.955, 7.306], [2.055, 2.389, 6.631], [5.223, 1.853, 9.184], [2.971, 7.62, 12.645], [10.346, 6.828, 7.49], [1.585, 2.335, 8.19], [8.13, 5.674, 8.584], [8.338, 0.691, 20.162], [7.029, 1.499, 12.746], [5.771, 1.17, 11.751], [6.619, 6.899, 5.68], [8.935, 1.15, 10.381], [9.408, 10.152, 10.055], [7.103, 6.54, 10.75], [3.594, 10.123, 8.104], [2.75, 7.057, 5.843], [8.552, 4.305, 10.803], [6.045, 4.381, 9.875], [5.542, 7.849, 12.291], [6.418, 1.572, 5.103], [9.166, 7.465, 5.249], [8.408, 1.302, 11.887], [3.431, 10.082, 6.497], [10.021, 4.987, 5.738], [7.791, 7.989, 5.963], [2.642, 0.963, 6.133], [6.151, 4.342, 5.129], [6.517, 0.387, 7.448], [4.152, 7.465, 11.53], [0.192, 8.67, 11.841], [3.086, 9.744, 9.623], [4.647, 1.646, 10.694], [9.66, 3.036, 7.658], [7.442, 5.175, 9.984], [9.029, 7.041, 8.41], [10.364, 6.546, 5.879], [6.956, 3.012, 5.673], [6.589, 1.735, 8.333], [8.534, 3.008, 5.276], [9.867, 3.431, 6.084], [10.255, 2.021, 10.064], [6.926, 6.994, 12.297], [7.341, 9.453, 5.41], [5.914, 7.378, 24.682], [8.306, 9.127, 22.674], [3.106, 0.378, 24.629], [5.579, 2.566, 17.788], [5.585, 2.128, 22.87], [9.723, 0.374, 23.16], [5.913, 0.378, 24.682], [3.057, 9.129, 22.672], [0.144, 7.892, 19.527], [7.884, 8.961, 19.02], [3.643, 2.288, 18.22], [7.424, 4.367, 14.688], [7.776, 0.298, 15.802], [7.058, 9.127, 24.259], [3.258, 6.189, 19.237], [7.561, 2.557, 20.644], [4.472, 7.378, 23.155], [4.167, 0.297, 21.058], [3.604, 8.942, 20.468], [1.212, 8.533, 15.523], [6.826, 6.461, 19.523], [5.585, 5.627, 22.87], [3.056, 2.129, 22.672], [0.664, 0.375, 24.685], [3.056, 5.631, 22.673], [1.727, 1.971, 19.898], [8.354, 3.879, 24.634], [8.399, 5.617, 20.564], [1.81, 5.625, 24.26], [5.914, 3.879, 24.683], [0.334, 9.126, 22.872], [1.189, 0.63, 17.109], [7.059, 5.627, 24.26], [1.809, 2.126, 24.26], [1.938, 2.773, 15.654], [7.058, 2.127, 24.26], [0.664, 3.876, 24.688], [3.105, 3.878, 24.628], [5.494, 7.355, 17.566], [4.676, 7.375, 21.023], [8.306, 2.129, 22.675], [1.582, 2.465, 18.06], [10.196, 9.81, 19.303], [3.106, 7.378, 24.631], [9.722, 7.376, 23.16], [4.473, 3.879, 23.156], [3.576, 0.091, 15.957], [4.118, 9.432, 18.614], [1.544, 5.485, 14.191], [5.037, 5.526, 20.174], [0.334, 5.626, 22.873], [5.81, 3.715, 15.995], [8.21, 2.36, 16.017], [9.226, 3.82, 20.829], [0.333, 2.126, 22.875], [4.944, 9.469, 16.883], [4.15, 3.924, 21.017], [1.777, 8.368, 20.349], [0.666, 7.376, 24.685], [1.811, 9.124, 24.259], [9.722, 3.875, 23.161], [9.662, 7.172, 21.065], [8.355, 7.378, 24.634], [8.355, 0.376, 24.632], [7.007, 8.996, 16.394], [5.064, 5.524, 16.483], [4.473, 0.379, 23.157], [3.652, 2.099, 20.409], [5.584, 9.129, 22.869], [2.22, 0.402, 13.588], [8.306, 5.63, 22.675], [5.747, 2.071, 19.76], [10.171, 8.386, 15.322], [4.249, 5.657, 14.565], [10.11, 7.438, 14.093], [6.012, 0.779, 16.873], [9.418, 4.379, 14.323], [8.506, 4.626, 16.766], [6.879, 6.153, 15.908], [6.724, 4.368, 20.808], [7.553, 7.245, 17.632], [2.272, 5.88, 18.137], [4.086, 8.143, 15.402], [5.182, 4.617, 18.303], [0.698, 3.552, 14.198], [1.18, 6.923, 18.064], [10.148, 6.099, 11.816], [7.073, 0.465, 13.992], [8.749, 10.252, 19.029], [10.101, 2.867, 17.651], [7.71, 2.934, 18.434], [3.002, 5.96, 16.752], [9.483, 7.721, 16.492], [6.968, 2.982, 13.365], [2.793, 6.973, 14.618], [8.691, 3.208, 17.244], [1.708, 0.453, 15.296], [1.709, 4.482, 18.26], [9.616, 9.787, 15.087], [8.713, 0.394, 17.667], [9.146, 6.443, 18.72], [0.009, 1.786, 14.363]]}, "run_times": ["melt and quench of 2 cells with the learned potential PET-MAD, 64 runs (174 atoms): 2,369 to 5,615 s each on 4 vCPUs (AMD EPYC, Intel Xeon).", "r²SCAN relaxation, 128 runs (174 atoms): 483 to 8,116 s each on 16 vCPUs (AMD EPYC, Intel Xeon).", "HSE06 single point, 4 runs (174 atoms): 619 to 844 s each on 16 vCPUs (AMD EPYC)."]}